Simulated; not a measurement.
{"material": "amorphous SiO₂/largely crystalline HfO₂ with an oxide layer of 75% Ac and 25% Ga", "family": "dipole layers between amorphous silica and largely crystalline hafnia", "design": {"dopant": "Ac", "codopant": "Ga", "share": 25}, "added_cations_1e14_per_cm2": {"Ac": 5.44, "Ga": 1.81}, "method": "Learned potentials made this structure. NEP89 quenched the two films, and PET-MAD relaxed them, and then, with every mass set to 25 u, melted the middle of the stack at 5000 K, held it at 3200 K for 4.5 ps, cooled it to 1400 K in 9 ps and then to 100 K, and relaxed it. r²SCAN at 500 eV (PAW, Γ point, dipole correction) then relaxed it for up to 12 steps, towards 0.12 eV/Å. Atoms tagged 0 stayed where the potentials put them, and those tagged 2 moved as one body. The undoped stacks' and crystalline oxides' values were calculated beforehand in the DFT code, with the same PAW files. A threshold shift is the vacuum step of a blank, which is the same stack with a layer of HfO₂, less this stack's.", "check_against_measurements": "This method missed its check: for six elements, differences between mean shifts were 0.32 V off, where 0.25 was allowed and predicting no change gives 0.44. That supports a large change's direction, and not its size. The other quantities are unchecked. No measured shift was compared for Ac. No measured shift was compared for Ga.", "limits": "There is no silicon channel, gate metal or fixed charge, and the layer was put at the interface by hand. The potentials have no explicit long-range electrostatics. PET-MAD's energies favour large dipoles more than r²SCAN's do, so it probably exaggerates differences between layers. The slab's free faces can set its gap. The melt's height is fixed by an assumed volume for each oxide, which the added thickness mostly repeats.", "note": "This is one small glass. Its step scatters from glass to glass by 0.6 to 1.2 V, depending on the layer, so only the mean of many is a prediction. A state's shares are as the DFT code divides it among the atoms, and another division would give other shares.", "zero_of_the_shifts": "The blank only adds HfO₂ to HfO₂, which should shift nothing, yet its vacuum step lies 0.26 ± 0.05 V from that of the stack with no layer, for an unknown cause. So the zero of these shifts is unsure by about that much, and those from the blank were mostly more negative than the measured ones.", "threshold_shift_of_all_cells_V": {"mean": -0.491, "standard_error": 0.072, "cells": 126, "mean_from_the_stack_with_no_layer": -0.238}, "r2SCAN": {"vacuum_step_hafnia_less_silica_eV": -0.27, "slab_gap_eV": 3.915, "highest_filled_state_shares": {"Si": 0.0, "O": 0.96, "Hf": 0.04, "Ac": 0.0, "Ga": 0.0}, "lowest_empty_state_shares": {"Si": 0.08, "O": 0.64, "Hf": 0.04, "Ac": 0.18, "Ga": 0.06}, "threshold_shift_V": -0.692, "largest_force_left_eV_per_angstrom": 0.09, "dopants": {"Ac": {"effective_coordination_number": 4.95, "oxygen_bond_angstrom": 2.501, "share_of_its_oxygens_on_Si": 0.43, "share_of_its_oxygens_on_Hf": 0.61}, "Ga": {"effective_coordination_number": 3.97, "oxygen_bond_angstrom": 1.849, "share_of_its_oxygens_on_Si": 0.5, "share_of_its_oxygens_on_Hf": 0.38}}, "Si_O_Si_bridges": 42, "oxygens_on_one_Si": 12, "O_O_bonds": 0}, "structure_from_the_learned_potentials": {"cell_angstrom": [10.5, 10.5, 29.0], "elements": "Si O Si O O Si Si O Si O O O O Si O Si O O O O Si O Si O O Si Si Si O O O O Si O O Si O O O Si O O O Si O Si O O O O O O O Si Si O O O O O O O Si Si Si O Si O O Si O O Hf Hf Hf Hf Hf O O O Hf Hf O Hf Hf O O O O O O Hf O O O O O O Hf Hf O Hf O O O O O O Hf O O O Hf O Hf O Hf Hf O O O O O Hf O Hf O O O O O Hf Hf O Hf Hf O O O O O O O O O O Ac O O Ga Ac O O Ac O O Ac O O Ac O O Ac Ga", "tags": "11110010100100000000010111100001010100101010001010110011000111111111001122212222211122112112121211111212111212122212112122121212122112212111212211111111111111111111", "positions_angstrom": [[7.113, 4.757, 8.843], [7.0, 4.405, 11.972], [2.893, 1.484, 13.543], [8.594, 8.54, 11.194], [0.617, 8.298, 5.508], [5.634, 7.336, 8.189], [5.678, 3.687, 11.229], [6.863, 6.361, 8.639], [9.592, 7.258, 11.002], [8.092, 10.269, 7.585], [0.619, 5.64, 5.644], [3.197, 7.578, 11.582], [3.835, 1.949, 5.018], [0.667, 4.243, 6.474], [4.625, 6.351, 7.363], [8.202, 0.136, 5.99], [4.425, 3.103, 7.26], [7.179, 9.641, 5.178], [0.771, 4.534, 8.073], [8.822, 2.155, 8.219], [4.677, 1.736, 8.098], [5.832, 4.149, 9.656], [8.435, 2.931, 6.852], [2.333, 8.712, 9.383], [4.51, 4.522, 11.997], [1.863, 6.542, 11.526], [3.204, 0.997, 10.557], [1.352, 7.004, 6.104], [7.817, 1.752, 5.867], [5.42, 7.312, 5.017], [9.778, 3.491, 6.152], [10.4, 9.655, 9.997], [3.579, 0.453, 5.661], [9.642, 3.71, 12.184], [2.006, 3.444, 6.042], [3.639, 8.568, 10.31], [9.753, 10.49, 5.51], [1.272, 7.04, 7.738], [0.548, 7.502, 11.715], [5.799, 8.831, 5.583], [4.914, 7.911, 9.557], [2.869, 7.014, 5.556], [3.962, 10.054, 10.899], [7.788, 0.97, 8.633], [6.238, 1.427, 8.422], [0.658, 9.84, 6.006], [8.399, 4.466, 9.812], [2.009, 0.063, 5.451], [9.959, 6.646, 9.53], [0.725, 9.852, 7.615], [8.073, 0.467, 10.157], [4.312, 1.072, 14.133], [3.978, 0.544, 7.239], [3.627, 3.347, 5.864], [7.275, 4.023, 15.375], [1.856, 0.72, 9.701], [5.976, 8.555, 7.176], [4.214, 4.76, 5.265], [7.401, 4.099, 7.375], [2.863, 1.74, 11.926], [8.736, 6.156, 11.831], [4.019, 1.933, 9.551], [8.553, 4.551, 11.439], [0.802, 5.977, 8.848], [9.175, 10.068, 10.948], [5.785, 2.151, 11.554], [1.215, 9.871, 9.122], [4.157, 2.231, 17.967], [4.566, 9.791, 5.1], [4.319, 6.324, 5.76], [9.562, 0.263, 12.336], [1.858, 5.831, 10.076], [6.837, 4.386, 22.452], [9.425, 2.633, 23.55], [4.174, 9.636, 23.543], [0.18, 7.427, 16.624], [9.427, 9.633, 23.548], [8.278, 0.887, 23.976], [5.428, 6.134, 21.967], [2.707, 6.135, 22.163], [1.591, 4.386, 22.454], [6.98, 9.33, 16.013], [5.754, 3.6, 15.782], [0.202, 2.549, 19.823], [9.424, 6.132, 23.549], [5.468, 4.389, 23.926], [4.07, 5.972, 14.325], [3.937, 6.488, 18.207], [0.218, 7.888, 23.916], [4.096, 7.891, 20.233], [0.422, 8.666, 14.969], [1.591, 7.886, 22.446], [9.381, 4.155, 19.781], [8.277, 4.386, 23.978], [1.359, 7.846, 20.344], [0.218, 4.382, 23.924], [1.242, 6.465, 18.228], [7.866, 2.917, 14.337], [2.669, 8.021, 18.733], [10.233, 10.395, 14.258], [6.013, 0.85, 20.242], [6.84, 7.881, 22.448], [9.243, 6.157, 18.218], [2.704, 2.638, 22.166], [1.147, 2.66, 18.049], [9.453, 0.984, 19.507], [1.339, 4.478, 20.232], [0.18, 2.628, 21.968], [5.374, 2.757, 19.829], [7.958, 6.132, 22.156], [0.497, 5.806, 15.639], [5.425, 2.644, 21.967], [6.841, 0.886, 22.448], [2.704, 9.637, 22.155], [10.446, 9.83, 19.907], [5.467, 0.888, 23.915], [7.909, 4.457, 18.507], [5.319, 9.506, 19.769], [8.278, 7.879, 23.976], [6.645, 6.063, 18.373], [7.953, 2.638, 22.162], [3.028, 7.89, 23.973], [1.409, 0.862, 20.307], [4.175, 2.638, 23.553], [6.615, 7.866, 20.298], [1.588, 0.886, 22.448], [2.364, 8.14, 16.611], [3.027, 0.884, 23.974], [4.119, 4.356, 19.735], [0.176, 9.637, 21.962], [5.468, 7.886, 23.919], [7.873, 7.691, 18.615], [5.154, 6.142, 19.835], [3.027, 4.389, 23.983], [4.176, 6.136, 23.552], [0.075, 6.099, 19.856], [5.427, 9.632, 21.96], [6.736, 2.774, 18.328], [0.835, 9.374, 18.17], [6.622, 4.371, 20.313], [0.183, 6.131, 21.969], [8.654, 8.268, 16.773], [0.218, 0.881, 23.922], [7.95, 9.633, 22.166], [0.049, 1.442, 15.375], [8.253, 10.012, 14.606], [2.969, 8.191, 14.478], [2.475, 3.025, 14.123], [9.329, 8.098, 19.895], [5.684, 2.142, 16.916], [10.306, 3.74, 14.513], [5.692, 8.459, 14.76], [8.379, 4.016, 16.582], [2.744, 4.517, 17.773], [7.362, 5.498, 14.728], [6.248, 0.67, 16.06], [6.146, 6.562, 13.222], [1.861, 5.548, 12.771], [1.897, 0.232, 13.896], [6.616, 1.114, 13.47], [3.681, 9.834, 18.586], [6.468, 9.126, 18.041], [2.136, 0.686, 17.232], [3.308, 4.57, 13.404]]}, "structure_after_r2SCAN": {"cell_angstrom": [10.5, 10.5, 29.0], "elements": "Si O Si O O Si Si O Si O O O O Si O Si O O O O Si O Si O O Si Si Si O O O O Si O O Si O O O Si O O O Si O Si O O O O O O O Si Si O O O O O O O Si Si Si O Si O O Si O O Hf Hf Hf Hf Hf O O O Hf Hf O Hf Hf O O O O O O Hf O O O O O O Hf Hf O Hf O O O O O O Hf O O O Hf O Hf O Hf Hf O O O O O Hf O Hf O O O O O Hf Hf O Hf Hf O O O O O O O O O O Ac O O Ga Ac O O Ac O O Ac O O Ac O O Ac Ga", "tags": "11110010100100000000010111100001010100101010001010110011000111111111001122212222211122112112121211111212111212122212112122121212122112212111212211111111111111111111", "positions_angstrom": [[7.126, 4.751, 8.851], [7.111, 4.247, 11.949], [2.944, 1.426, 13.481], [8.591, 8.503, 11.164], [0.617, 8.298, 5.508], [5.634, 7.336, 8.189], [5.744, 3.604, 11.241], [6.863, 6.361, 8.639], [9.594, 7.222, 10.993], [8.092, 10.269, 7.585], [0.619, 5.64, 5.644], [3.186, 7.571, 11.575], [3.835, 1.949, 5.018], [0.667, 4.243, 6.474], [4.625, 6.351, 7.363], [8.202, 0.136, 5.99], [4.425, 3.103, 7.26], [7.179, 9.641, 5.178], [0.771, 4.534, 8.073], [8.822, 2.155, 8.219], [4.677, 1.736, 8.098], [5.872, 4.109, 9.665], [8.435, 2.931, 6.852], [2.322, 8.702, 9.36], [4.629, 4.506, 12.008], [1.874, 6.501, 11.54], [3.219, 0.996, 10.545], [1.352, 7.004, 6.104], [7.817, 1.752, 5.867], [5.42, 7.312, 5.017], [9.778, 3.491, 6.152], [10.392, 9.634, 9.987], [3.579, 0.453, 5.661], [9.812, 3.728, 12.066], [2.006, 3.444, 6.042], [3.615, 8.552, 10.3], [9.753, 10.49, 5.51], [1.272, 7.04, 7.738], [0.538, 7.435, 11.728], [5.799, 8.831, 5.583], [4.898, 7.915, 9.535], [2.869, 7.014, 5.556], [3.962, 10.04, 10.86], [7.788, 0.97, 8.633], [6.238, 1.427, 8.422], [0.658, 9.84, 6.006], [8.441, 4.46, 9.76], [2.009, 0.063, 5.451], [9.964, 6.643, 9.509], [0.725, 9.852, 7.615], [8.061, 0.427, 10.131], [4.264, 0.758, 14.108], [3.978, 0.544, 7.239], [3.627, 3.347, 5.864], [7.412, 3.852, 15.302], [1.852, 0.714, 9.712], [5.976, 8.555, 7.176], [4.214, 4.76, 5.265], [7.401, 4.099, 7.375], [2.956, 1.797, 11.888], [8.713, 6.113, 11.778], [4.004, 1.935, 9.522], [8.633, 4.492, 11.39], [0.811, 5.974, 8.854], [9.164, 10.039, 10.938], [5.775, 2.062, 11.55], [1.21, 9.868, 9.132], [4.171, 2.116, 17.896], [4.566, 9.791, 5.1], [4.319, 6.324, 5.76], [9.514, 0.232, 12.321], [1.881, 5.845, 10.058], [6.871, 4.225, 22.42], [9.458, 2.472, 23.519], [4.208, 9.474, 23.511], [0.354, 7.425, 16.538], [9.46, 9.471, 23.516], [8.311, 0.725, 23.944], [5.462, 5.973, 21.936], [2.74, 5.974, 22.131], [1.624, 4.225, 22.423], [7.135, 9.217, 16.014], [5.884, 3.304, 15.549], [0.184, 2.364, 19.805], [9.457, 5.97, 23.518], [5.502, 4.227, 23.895], [4.113, 6.038, 14.234], [3.971, 6.339, 18.198], [0.252, 7.727, 23.885], [4.158, 7.746, 20.213], [0.562, 8.682, 14.933], [1.624, 7.725, 22.415], [9.391, 3.938, 19.786], [8.31, 4.225, 23.947], [1.412, 7.708, 20.327], [0.251, 4.22, 23.892], [1.264, 6.387, 18.204], [8.115, 2.807, 14.264], [2.742, 7.886, 18.708], [10.333, 10.375, 14.219], [6.062, 0.7, 20.214], [6.873, 7.72, 22.416], [9.238, 5.94, 18.298], [2.737, 2.477, 22.135], [1.118, 2.517, 18.05], [9.472, 0.783, 19.492], [1.371, 4.335, 20.196], [0.213, 2.467, 21.937], [5.395, 2.604, 19.787], [7.992, 5.971, 22.125], [0.602, 5.736, 15.639], [5.458, 2.483, 21.935], [6.874, 0.725, 22.417], [2.737, 9.475, 22.123], [10.494, 9.648, 19.881], [5.5, 0.726, 23.884], [7.943, 4.29, 18.494], [5.395, 9.352, 19.726], [8.311, 7.717, 23.944], [6.669, 5.892, 18.335], [7.987, 2.476, 22.13], [3.061, 7.728, 23.942], [1.439, 0.691, 20.276], [4.208, 2.476, 23.521], [6.673, 7.691, 20.267], [1.622, 0.724, 22.417], [2.478, 8.066, 16.569], [3.061, 0.723, 23.942], [4.158, 4.204, 19.733], [0.21, 9.476, 21.931], [5.502, 7.725, 23.888], [7.932, 7.503, 18.584], [5.195, 5.987, 19.798], [3.06, 4.228, 23.952], [4.209, 5.975, 23.521], [0.118, 5.955, 19.828], [5.46, 9.47, 21.928], [6.73, 2.634, 18.268], [0.876, 9.193, 18.141], [6.658, 4.194, 20.286], [0.217, 5.97, 21.938], [8.783, 8.114, 16.773], [0.251, 0.72, 23.891], [7.984, 9.472, 22.134], [0.233, 1.351, 15.39], [8.38, 9.99, 14.666], [3.251, 8.389, 14.47], [2.649, 2.97, 14.113], [9.368, 7.938, 19.882], [5.704, 2.001, 16.858], [10.46, 3.71, 14.452], [5.88, 8.415, 14.688], [8.42, 3.852, 16.58], [2.695, 4.375, 17.806], [7.467, 5.342, 14.69], [6.293, 0.505, 16.06], [6.26, 6.444, 13.18], [1.898, 5.426, 12.705], [1.85, 0.225, 13.625], [6.681, 1.057, 13.534], [3.763, 9.694, 18.575], [6.564, 8.974, 18.02], [2.135, 0.565, 17.224], [3.394, 4.577, 13.392]]}, "run_times": ["melt and quench of 2 cells with the learned potential PET-MAD, 64 runs (164 atoms): 3,773 to 7,438 s each on 4 vCPUs (AMD EPYC).", "r²SCAN relaxation, 128 runs (164 atoms): 340 to 8,489 s each on 16 vCPUs (AMD EPYC, Intel Xeon).", "HSE06 single point, 4 runs (164 atoms): 819 to 1,460 s each on 16 vCPUs (AMD EPYC)."]}